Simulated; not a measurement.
{"formula": "Fe4Au", "space_group": "I4/m", "property": "magnetocrystalline anisotropy and orbital moments", "method": {"name": "r²SCAN with spin–orbit coupling, in the projected form, by second variation, summed by tetrahedra, without the spins' canting", "program": "dft", "known_error": "On 20 ferromagnetic metals in our tests, given their measured structures and orders, it had the measured easy direction for 16 and the anisotropy constant within a factor of two for 10, but another order can reverse its sign. r²SCAN has no unique form for spins that can tilt. On 60 random magnets with small cells, in the DFT code but with smearing, older PAW data and coarser k-meshes, the spin–orbit part in its multicollinear form, which we trust less, differed from the projected form's by a median of 21%, and had the other sign for 6."}, "notes": ["With so heavy an element, second variation can be a third off a self-consistent result.", "The anisotropy is for 0 K, and includes the dipolar energy. We haven't tested the orbital moments against measurements.", "The remaining notes are on the crystal's structure and ground state.", "r²SCAN puts the magnetic metals Cr, Fe and Co too low in energy beside many of their compounds, so one that has been made can seem unstable, most of all where that element is among its competing phases.", "r²SCAN can give a metal moments that are too large, or that the real one lacks, and can choose the wrong order."], "structure": {"cell": {"a": 6.496, "c": 3.105}, "sites": [["Fe", "8h", 0.1849, 0.3935, 0], ["Au", "2a", 0, 0, 0]], "relaxed_in": "r²SCAN", "starting_structure": "a calculated one from the Alexandria database"}, "values": {"anisotropy_constant_MJ_per_m3": -5.61, "anisotropy_energy_meV_per_magnetic_atom": -0.57, "easy_plane_at_right_angles_to": "c", "direction_is_clear_of_the_k_point_error": true, "field_that_turns_it_out_of_the_plane_T": 6.9, "spin_magnetisation_T": 2.05, "orbital_moments_μB": {"spins along c": {"Fe": 0.048, "Au": 0.067}, "spins along a": {"Fe": 0.048, "Au": 0.058}}}, "ground_state": {"method": "r²SCAN", "program": "dft", "energy_above_hull_meV_per_atom": 40, "magnetic_order": "ferromagnetic"}, "notes_on_the_results": {"notes": ["Spin–orbit coupling is added to the collinear state by second variation. In r²SCAN the spin moments within atomic spheres are Fe 2.97, Au 0.14 μB.", "The spins lie in the plane at right angles to c. Along c they cost 0.57 meV per magnetic atom more, so K = −5.61 MJ/m³, to within about 0.12 from the k-points and how they are summed.", "In meV per magnetic atom, the energy along a less that along c is made of −0.61 from spin–orbit coupling in second variation with smearing, +0.03 from removing the smearing and +0.01 from the dipolar fields between the atoms (without a sample's shape). Half the change in each element's spin–orbit energy is Fe −0.04, Au −0.54. That splits what two elements cause together equally between them, and would add up to the first part if second order were exact.", "Orbital moments are means over a site's atoms, projected on orthogonalised (Löwdin) atomic orbitals, in second variation, and positive where parallel to the atom's spin.", "As a magnet it has no easy axis, and so no magnetic hardness.", "The dipolar part is summed over the spin density of the run without spin–orbit coupling. It leaves out each atom's field on itself, taking an atom to be all the points that lie nearest to it.", "In its projected form, r²SCAN sees the spin density only along the direction that is being tested, so a tilt of the spins away from that direction has no exchange field. Symmetry lets the spins cant when they lie along some of these directions. The projected form leaves out the energy of that canting, which can exceed the whole anisotropy, and reverse its sign.", "The finest k-mesh has 5,184 points. The directions' energies are summed on it by tetrahedra, which have no smearing but converge more slowly with the k-mesh. The density, the spin and orbital moments and the elements' shares have a Gaussian smearing of 0.1 eV. The PAW data and the cutoff, of 561 eV, are the defaults of the DFT code."]}, "run_times": {"this_property": ["r²SCAN single point (5 atoms, 648 k-points, spin-polarised): 16 s on 4 vCPUs (Intel Xeon).", "NumPy and SciPy, dipolar sum over the spin density: 2 s on 4 vCPUs (Intel Xeon).", "r²SCAN single point with force-theorem magnetic anisotropy, continued from the converged state (5 atoms, 648 k-points, 5,184-point k-mesh for the non-self-consistent bands, spin-polarised): 2.8 min on 4 vCPUs (Intel Xeon).", "Together these used 12 vCPU-minutes."]}}